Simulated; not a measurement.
{"title": "The residual resistivity of Al3Zr (D023) with a long-range order of 0.49", "composition, at.%": {"Zr": 25.0, "Al": 75.0}, "the perfect crystal": "Al3Zr (D023), I4/mmm (139)", "series": ["The residual resistivity of Al3Zr (D023) as it loses its order", "The residual resistivity of aluminides with a long-range order of about 0.5"], "method": "The Kubo–Greenwood formula, summed by our own script on the levels and velocities of plane-wave PAW DFT in VASP 6.6.1, in r²SCAN, PBEsol and LDA, all on structures that PBEsol relaxed at 400 eV on 2×2×2 k-points. Each method has one self-consistent run on each cell, on 8 other inequivalent k-points, at 400 eV, with a Gaussian smearing of 0.1 eV and the PBE PAW datasets Al and Zr_sv. The runs have no spin, and no moments were tried. A periodic cell conducts perfectly by itself, so each one's conductivity, as a mean over directions, was summed with an added scattering rate η of 0.1 to 0.5 eV (a Lorentzian's half width), and fitted to 1/(ρ + aη) + cη. The result is the cells' mean ρ, and the extrapolation is our own. The atoms are at rest, so it leaves out phonons, as well as grain boundaries, surfaces, spin–orbit coupling and localisation beyond the cell.", "structures found by": "Three supercells of different shapes each had 52 Zr and 156 Al sites. In each, 20 random atoms of each element swapped places. The long-range order is 1 less the shares of each element's sites that hold the other, so that 0 is random. Each cell was shaken and relaxed on the learned potential PET-MAD, and PBEsol then relaxed its atoms and its cell. The disorder is frozen in, and wasn't annealed. We didn't calculate whether the crystal would hold so much, or would hold it in this form, so a real film may instead have other defects, clusters or a second phase.", "our tests": "We compared about 680 of our results with about 3 defects for each 100 sites, in PBEsol, with the dilute limit by another method and program, which they needn't match exactly. In hosts with ample carriers, about 530 defects with no spin gave a median of 0.99 times that limit, with four fifths between 0.78 and 1.22 times, and all between 0.3 and 2.5. Another 70 weak scatterers, whose limit is under 5 µΩ·cm, gave 0.8 to 2.3 times, and 34 that were run with spin 0.2 to 1.9. In semimetals and other hosts with few carriers, 46 gave 0.1 to 3.3 times. That leaves out the cases that we call unresolved and ten whose guests lay in another place, and no larger amount was compared. The functionals share these errors, so their spread is no bound on them.", "lab check": "This method narrowly passed its lab check on crystals. r²SCAN (or PBEsol, for three with moments) was off by a factor of 1.32 on average, where our limit for passing is 1.35, against the measured residual resistivities of 21 crystals with 2 to 26% of vacancies or solutes. It gave 0.6 to 1.3 times the measured value, but 3.5 times for one nitride whose perfect crystal is unstable. It put in the right order all ten pairs that differ only in amount, and whose measured values differ by over 20%. None had interstitials or exchanged atoms, and none was of NiAl, TiN, Ru, Mo, Rh or Ir.", "doubts": ["Some of these results are doubtful; see the notes after them."], "results": {"r²SCAN": {"the residual resistivity, in µΩ·cm": 133, "the same from each cell alone, µΩ·cm": [128, 149, 121], "the same from η of 0.2 to 0.6 eV, µΩ·cm": 132, "the same for the perfect crystal, which should give zero, µΩ·cm": 1.9, "states at the Fermi level, per eV and atom": 0.46, "the perfect crystal's states there": 0.24, "energy over the perfect crystal, eV per atom": 0.262}, "PBEsol": {"the residual resistivity, in µΩ·cm": 129, "the same from each cell alone, µΩ·cm": [123, 145, 118], "the same from η of 0.2 to 0.6 eV, µΩ·cm": 128, "the same for the perfect crystal, which should give zero, µΩ·cm": 2.5, "states at the Fermi level, per eV and atom": 0.5, "the perfect crystal's states there": 0.26, "energy over the perfect crystal, eV per atom": 0.243}, "LDA": {"the residual resistivity, in µΩ·cm": 128, "the same from each cell alone, µΩ·cm": [123, 144, 118], "the same from η of 0.2 to 0.6 eV, µΩ·cm": 128, "the same for the perfect crystal, which should give zero, µΩ·cm": 2.5, "states at the Fermi level, per eV and atom": 0.5, "the perfect crystal's states there": 0.26, "energy over the perfect crystal, eV per atom": 0.25}}, "the methods' range, as % of their mean": 4, "each element's rough share of the states at the Fermi level within the atoms' spheres, in r²SCAN, %": {"Zr": 73, "Al": 27}, "the relaxed cells, in PBEsol": {"density, g/cm³": 4.05, "the perfect crystal's density, g/cm³": 4.19, "swelling over the perfect crystal with as many sites, % by volume (unsure by 0.5 points or more)": 3.6, "the largest principal strain of any cell against the perfect crystal, at equal volumes, % (unsure by up to 2 points)": 5.2, "rms move of the atoms from their sites, Å": 0.23, "shortest and typical distance from an atom of the first element to the nearest of the second, Å": {"Zr–Zr": [2.84, 3.01], "Zr–Al": [2.68, 2.82], "Al–Al": [2.58, 2.77]}}, "the first cell": {"vectors, Å": [[-8.179, -12.249, -0.086], [12.227, -8.139, -0.023], [0.034, 0.1, 17.014]], "atoms, Å": [["Al", 0.02, -16.18, 2.06], ["Al", 0.0, -16.1, 14.81], ["Al", 2.01, -16.28, -0.02], ["Al", 0.04, -14.23, 16.91], ["Al", 2.18, -16.23, 4.18], ["Al", 0.5, -14.16, 4.06], ["Al", 0.03, -16.26, 10.69], ["Al", 2.1, -18.14, 6.25], ["Al", 4.18, -18.19, 8.38], ["Al", 2.11, -16.22, 8.39], ["Al", 4.15, -18.28, 12.71], ["Al", 2.04, -18.15, 14.88], ["Al", 2.01, -18.23, 2.06], ["Al", 4.21, -16.19, 14.97], ["Al", 6.13, -16.31, -0.08], ["Al", 4.19, -14.11, 16.92], ["Al", 6.17, -16.29, 4.24], ["Al", 4.19, -16.18, 6.35], ["Al", -4.07, -12.15, 14.65], ["Al", -2.02, -12.25, 16.89], ["Al", -4.09, -10.37, 16.93], ["Al", -3.96, -12.4, 6.3], ["Al", -4.08, -12.3, 10.54], ["Al", -2.39, -14.6, 6.26], ["Al", 0.05, -14.31, 8.44], ["Al", -1.98, -12.33, 8.44], ["Al", -0.07, -14.2, 12.7], ["Al", -2.1, -12.26, 12.66], ["Al", -2.1, -14.25, 14.76], ["Al", -2.12, -14.38, 1.72], ["Al", -0.01, -12.48, 1.95], ["Al", 0.01, -12.29, 14.85], ["Al", 2.08, -12.26, -0.04], ["Al", 0.03, -10.35, 0.01], ["Al", 2.27, -12.03, 4.13], ["Al", -0.19, -10.59, 4.02], ["Al", -0.27, -12.77, 6.3], ["Al", 0.01, -12.21, 10.57], ["Al", 4.24, -14.17, 8.52], ["Al", 2.15, -12.14, 8.53], ["Al", 4.36, -14.12, 12.76], ["Al", 2.11, -12.24, 12.78], ["Al", 2.18, -14.11, 15.02], ["Al", 2.15, -14.24, 1.97], ["Al", 4.18, -12.15, 14.83], ["Al", 6.21, -12.11, 16.93], ["Al", 4.1, -10.15, 16.93], ["Al", 6.23, -12.09, 4.24], ["Al", 4.33, -10.08, 4.18], ["Al", 4.2, -12.01, 6.31], ["Al", 4.17, -12.18, 10.64], ["Al", 6.26, -14.03, 10.48], ["Al", -4.02, -6.04, 8.42], ["Al", 6.21, -12.1, 8.46], ["Al", 6.11, -12.07, 12.74], ["Al", 6.21, -14.19, 14.94], ["Al", 6.18, -14.28, 1.96], ["Al", -1.88, -4.04, 0.08], ["Al", -2.11, -3.99, 4.3], ["Al", 8.2, -12.05, 6.27], ["Al", 8.2, -12.09, 10.56], ["Al", -6.2, -10.24, 6.25], ["Al", 6.2, -16.26, 8.39], ["Al", -3.96, -10.18, 12.7], ["Al", 6.25, -16.43, 12.81], ["Al", -6.16, -10.19, 14.89], ["Al", -6.18, -10.24, 2.16], ["Al", -1.97, -8.41, 0.05], ["Al", -2.06, -8.24, 4.29], ["Al", 8.06, -14.26, 4.18], ["Al", -4.1, -8.21, 6.35], ["Al", -4.13, -8.15, 10.51], ["Al", 0.03, -10.17, 8.54], ["Al", -2.09, -8.17, 8.41], ["Al", -2.1, -8.15, 12.65], ["Al", -1.94, -10.31, 14.94], ["Al", -2.11, -10.47, 2.09], ["Al", -0.12, -8.42, 2.17], ["Al", 1.92, -8.16, 0.05], ["Al", -0.1, -6.21, 0.04], ["Al", -0.22, -6.08, 4.45], ["Al", -0.16, -8.02, 6.49], ["Al", 0.0, -8.18, 10.57], ["Al", 1.49, -10.68, 6.32], ["Al", 4.1, -10.06, 8.38], ["Al", 2.03, -8.21, 8.31], ["Al", 4.23, -10.1, 12.76], ["Al", 2.09, -10.19, 14.9], ["Al", 1.99, -10.28, 2.03], ["Al", 6.14, -8.08, 0.02], ["Al", 3.89, -6.1, 0.04], ["Al", 6.08, -7.95, 4.18], ["Al", 3.99, -6.17, 4.18], ["Al", 4.04, -8.16, 6.28], ["Al", 4.08, -8.04, 10.49], ["Al", 8.19, -9.98, 8.5], ["Al", 6.17, -7.96, 8.44], ["Al", 5.99, -7.94, 12.71], ["Al", 6.14, -10.09, 14.98], ["Al", 6.17, -10.06, 2.01], ["Al", 8.17, -7.89, 2.09], ["Al", 10.27, -7.85, 16.98], ["Al", 8.12, -5.99, -0.01], ["Al", 10.26, -7.97, 4.2], ["Al", 8.08, -5.94, 4.13], ["Al", 8.16, -7.87, 6.32], ["Al", 0.05, -1.91, 8.41], ["Al", 10.19, -7.86, 8.45], ["Al", 0.08, -1.89, 12.7], ["Al", 10.26, -8.03, 12.76], ["Al", 10.3, -9.97, 14.84], ["Al", 10.31, -10.12, 2.14], ["Al", -2.33, -6.08, 6.28], ["Al", -0.11, -6.03, 8.34], ["Al", -2.05, -3.98, 8.38], ["Al", -2.0, -6.07, 14.71], ["Al", -1.91, -6.21, 2.21], ["Al", -0.1, -4.05, 2.31], ["Al", 1.83, -4.19, 0.07], ["Al", 0.0, -1.9, 16.96], ["Al", 1.9, -4.05, 4.3], ["Al", -0.07, -1.99, 4.31], ["Al", -0.09, -3.98, 6.32], ["Al", 0.02, -3.98, 10.45], ["Al", 4.01, -6.04, 8.4], ["Al", 1.99, -3.96, 8.38], ["Al", 4.01, -6.0, 12.69], ["Al", 2.01, -4.03, 12.64], ["Al", 1.99, -6.1, 14.86], ["Al", 6.07, -3.98, 16.91], ["Al", 5.98, -3.98, 4.11], ["Al", -4.37, -14.37, 4.19], ["Al", 3.82, -4.07, 6.3], ["Al", 4.01, -3.96, 10.52], ["Al", 8.23, -5.87, 8.44], ["Al", -1.98, -16.18, 8.36], ["Al", 8.19, -5.85, 12.85], ["Al", 6.0, -4.02, 12.73], ["Al", 6.13, -5.9, 14.84], ["Al", 6.06, -6.01, 2.02], ["Al", 4.02, -20.32, 2.06], ["Al", 4.07, -20.22, 14.75], ["Al", -6.33, -12.22, -0.05], ["Al", 4.03, -18.3, -0.03], ["Al", -6.27, -12.26, 4.22], ["Al", 4.06, -18.26, 4.15], ["Al", 4.04, -20.28, 6.27], ["Al", -8.1, -12.16, 10.57], ["Al", 2.02, -1.94, 10.59], ["Al", 1.93, -1.96, 6.38], ["Al", -4.13, -14.23, 8.41], ["Al", -6.19, -12.27, 8.42], ["Al", -4.11, -14.32, 12.6], ["Al", -6.07, -12.18, 12.66], ["Al", 2.04, -1.84, 14.69], ["Al", 1.84, -2.04, 2.07], ["Zr", 0.0, -16.1, 6.11], ["Zr", 2.17, -18.15, 10.56], ["Zr", 2.21, -16.01, 12.96], ["Zr", 4.15, -16.28, 2.0], ["Zr", 4.2, -14.15, 4.19], ["Zr", 4.34, -16.12, 10.65], ["Zr", -4.26, -12.35, 2.04], ["Zr", -2.0, -12.78, 4.07], ["Zr", -4.04, -10.34, 4.36], ["Zr", -2.02, -14.27, 10.51], ["Zr", 2.06, -14.15, 10.53], ["Zr", 2.24, -14.02, 6.48], ["Zr", 4.21, -12.16, 1.97], ["Zr", 6.22, -14.08, 6.45], ["Zr", 8.07, -14.18, 12.7], ["Zr", 8.2, -12.28, 2.06], ["Zr", 8.31, -12.05, 14.94], ["Zr", 8.34, -10.03, 0.11], ["Zr", 8.2, -9.96, 4.07], ["Zr", -6.04, -10.28, 10.58], ["Zr", -4.14, -10.34, 8.26], ["Zr", -4.06, -8.29, 2.02], ["Zr", -3.97, -8.31, 14.99], ["Zr", -3.82, -6.07, 16.96], ["Zr", -2.07, -10.27, 10.47], ["Zr", -1.78, -10.31, 6.42], ["Zr", -0.03, -10.23, 12.8], ["Zr", -0.02, -8.14, 14.99], ["Zr", 1.73, -8.54, 4.42], ["Zr", 2.13, -10.18, 10.47], ["Zr", 2.13, -8.19, 12.73], ["Zr", 4.0, -8.17, 1.95], ["Zr", 4.14, -7.99, 15.03], ["Zr", 6.09, -10.06, 10.43], ["Zr", 6.22, -10.02, 6.48], ["Zr", 8.12, -10.1, 12.72], ["Zr", 8.09, -7.94, 14.85], ["Zr", 8.15, -7.87, 10.77], ["Zr", 10.29, -9.99, 10.41], ["Zr", 10.13, -9.97, 6.44], ["Zr", -2.03, -6.1, 10.38], ["Zr", -0.01, -6.11, 12.63], ["Zr", -1.92, -3.9, 12.68], ["Zr", 0.08, -3.98, 14.9], ["Zr", 2.04, -6.06, 10.36], ["Zr", 1.96, -6.12, 6.38], ["Zr", 1.72, -6.21, 2.37], ["Zr", 3.91, -4.07, 2.01], ["Zr", 3.95, -4.05, 14.91], ["Zr", -4.24, -14.08, 16.75], ["Zr", 6.0, -5.91, 10.44], ["Zr", 5.98, -5.96, 6.4]]}, "notes_on_the_results": {"doubts": ["A cell changed its shape by 5%, which a film's surroundings might not allow."]}, "run_times": ["relaxations with the learned potential PET-MAD, and not DFT, 4 runs (208 atoms): 41 to 136 s each on 4 vCPUs (AMD EPYC).", "PBEsol relaxation, in VASP, 4 runs (208 atoms): 794 to 4,652 s each on 32 vCPUs (AMD EPYC, Intel Xeon).", "r²SCAN single point with optical matrix elements, in VASP, 6 runs (208 atoms): 1,768 to 3,618 s each on 32 vCPUs (AMD EPYC).", "PBEsol single point with optical matrix elements, in VASP, 6 runs (208 atoms): 833 to 2,417 s each on 32 vCPUs (AMD EPYC).", "LDA single point with optical matrix elements, in VASP, 6 runs (208 atoms): 992 to 2,236 s each on 32 vCPUs (AMD EPYC)."]}